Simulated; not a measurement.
{"formula": "AgSeS", "space_group": "P2/m", "property": "orbital make-up of the electronic states", "method": {"name": "r²SCAN, with Löwdin's projections of the states", "program": "our DFT code", "known_error": "In our tests on 61 crystals, our DFT code and VASP agreed within 0.05 eV on a centre and 1 point on a share nine times in ten, but another choice of orbitals often changes a share by 10 to 60% of itself, and typically moves a centre by 0.1 eV, or by 0.3 for an early metal's d and 0.7 for a metal's p."}, "notes": ["Our DFT code projects the states on free atoms' orbitals, made orthogonal by Löwdin's method, and our own script averages over energy, so counts and shares are approximate.", "A shell's centre is the mean energy of the middle 80% of its filled states, over all its element's atoms, and its marks are the means around their 10% and 90% points. Its count includes its share of the bonds, so a formally empty shell has one too.", "Energies are from the Fermi level, and states are counted down to −12 eV, or −17 for Se 4p and S 3p. A shell may have gaps between its marks, so its centre is a mean and needn't be a level. Weight in a distant band can pull a mark far out, and the centre too.", "Densities of states are of both spins, and are converged to about 5%, except beside narrow peaks and in dips. Those at the Fermi level are averaged over about 0.1 eV, so beside a steep edge they take in its tail.", "The rest of the states lies in shells that aren't named, such as most elements' outer s, or in no orbital, as between the atoms. Most metals' empty p shells aren't projected on, so their neighbours' counts and shares take in part of that weight.", "These states are calculated without spin–orbit coupling, which would split Se 4p."], "values": {"filled_shells": {"Ag 4d": {"electrons_per_atom": 9.7, "centre_eV": -4.2, "lower_mark_eV": -5.5, "upper_mark_eV": -2.6}, "Se 4p": {"electrons_per_atom": 4.3, "centre_eV": -3.7, "lower_mark_eV": -6.5, "upper_mark_eV": -0.9}, "S 3p": {"electrons_per_atom": 4.4, "centre_eV": -3.85, "lower_mark_eV": -7.2, "upper_mark_eV": -0.7}}, "states_at_the_fermi_level_per_eV_per_atom": 0.44, "mean_states_per_eV_per_atom_in_ranges_from_the_fermi_level": {"−1.5 to 0 eV": 0.49, "−0.3 to 0 eV": 0.48, "0 to 0.3 eV": 0.43, "0 to 1.5 eV": 0.22}, "shares_at_the_fermi_level_percent": {"S 3p": 43, "Se 4p": 36, "Ag 4d": 17, "the rest": 4}, "states_at_the_fermi_level_per_eV_per_atom_of_its_element": {"Ag 4d": 0.22, "Se 4p": 0.48, "S 3p": 0.56}}, "structure": {"cell": {"a": 5.111, "b": 3.974, "c": 6.481, "beta": 90.75}, "sites": [["Ag", "1a", 0, 0, 0], ["Ag", "1h", 0.5, 0.5, 0.5], ["Se", "2m", 0.1768, 0, 0.611], ["S", "2n", 0.342, 0.5, 0.0918]], "relaxed_in": "r²SCAN", "starting_structure": "a calculated one from the Alexandria database"}, "ground_state": {"method": "r²SCAN", "program": "our DFT code", "energy_above_hull_meV_per_atom": 15, "magnetic_order": "none"}, "notes_on_the_results": {"notes": ["Within 1.5 eV of the Fermi level the density of states, per eV and atom and averaged over about 0.1 eV, is highest (0.55) at −1.15 eV. Unaveraged, it is under 0.002, as in a gap or a very light band, from about +1.14 to +1.54 eV."]}, "run_times": {"this_property": ["Our DFT code, r²SCAN single point with density of states (6 atoms, 378 k-points, 2,210-point k-mesh for the density of states): 21 s on 16 vCPUs (AMD EPYC)."]}}